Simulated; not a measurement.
{"formula": "MgSiP2", "space_group": "I-42d", "property": "elastic stiffness", "method": {"name": "r²SCAN, from the stresses under strains of about 1% with the atoms relaxed, at 0 K", "program": "dft", "known_error": "In our tests of r²SCAN on semiconductors and insulators without moments, the bulk modulus was typically 6% from the measured one (167 crystals), and the shear modulus 4%, mostly too high (57)."}, "notes": ["The constants are the independent ones, in Voigt's notation, with x along a and y in the plane of a and b.", "The first three moduli are a polycrystal's, as Hill's means of Reuss's and Voigt's bounds, and they give the sound speeds and the Debye temperature. The hydrostatic bulk modulus is a single crystal's, in the limit of zero pressure. The minimum conductivity is Cahill's estimate of what vibrations alone would carry in the same solid fully disordered, at high temperature, and isn't the crystal's.", "An elastically stable crystal can still have unstable vibrations.", "The remaining notes are on the crystal's structure and ground state.", "The gap in r²SCAN is typically 20 to 30% too narrow, by our tests."], "structure": {"cell": {"a": 5.721, "c": 10.195}, "sites": [["Mg", "4a", 0, 0, 0], ["Si", "4b", 0, 0, 0.5], ["P", "8d", 0.2927, 0.25, 0.125]], "relaxed_in": "r²SCAN", "starting_structure": "a calculated one from the Open Quantum Materials Database"}, "values": {"bulk_modulus_GPa": 79.0, "shear_modulus_GPa": 37.7, "young_modulus_GPa": 97.5, "poisson_ratio": 0.29, "elastically_stable": true, "elastic_constants_GPa": {"C11": 129, "C12": 54.0, "C13": 66.1, "C33": 88.8, "C44": 56.3, "C66": 43.0}, "density_g_per_cm3": 2.28, "hydrostatic_bulk_modulus_GPa": 78.1, "bulk_modulus_bounds_GPa": [78.1, 79.9], "shear_modulus_bounds_GPa": [33.5, 41.8], "universal_anisotropy_index": 1.3, "bulk_over_shear_modulus": 2.1, "young_moduli_along_x_y_z_GPa": [79.5, 79.5, 41.0], "linear_compressibilities_along_x_y_z_per_TPa": [3.02, 3.02, 6.76], "longitudinal_sound_speed_km_per_s": 7.54, "transverse_sound_speed_km_per_s": 4.07, "mean_sound_speed_km_per_s": 4.54, "debye_temperature_K": 491, "minimum_lattice_thermal_conductivity_W_per_m_K": 1.2}, "measured": ["Measured: density 2.296 g/cm³ (chalcopyrite, X-ray).", "Measured: density 2.29 g/cm³ (chalcopyrite, from lattice constants)."], "ground_state": {"method": "r²SCAN", "program": "dft", "energy_above_hull_meV_per_atom": 0, "magnetic_order": "none"}, "run_times": {"this_property": ["r²SCAN relaxation in a fixed cell for the elastic constants, 2 runs (8 atoms, 5×5×5 k-mesh): 16 s (5 steps) and 17 s (4 steps) on 16 vCPUs (Intel Xeon).", "r²SCAN relaxation in a fixed cell for the elastic constants, 3 runs (8 atoms, 5×5×5 k-mesh): from 19 s (2 steps) to 59 s (5 steps) on 4 vCPUs, summing to 2.2 min.", "Together these used 18 vCPU-minutes."]}}